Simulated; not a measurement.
{"formula": "C6H4BF3N2Se", "space_group": "P-1", "property": "relaxed structure and formation energy", "method": {"name": "r²SCAN+rVV10", "program": "dft", "known_error": "On molecular and organic crystals with hydrogen in our tests, none with a Hubbard U, it put 14 formation energies 0.1 eV per atom below their measured enthalpies, and made volumes 5% too small, on average. Its competing phases and elements may have used any of our builds. Put on one zero, their energies agreed within 0.13 meV per atom in nine of ten, but about one magnetic run in fifty ended in another state."}, "notes": ["The hull is built from a list of measured and predicted phases of these elements, in the same method. Most of those were relaxed by a learned potential and then loosely by DFT, which in a few left the potential's cell as it was.", "The formation energy leaves out zero-point energy, which matters with so much hydrogen.", "The cohesive energy is relative to free atoms, and not to free molecules.", "An organic compound can lie far above the hull and still keep, since its bonds change only over high barriers.", "The groups are judged by their atoms' distances, and leave out bonds to metals.", "A label such as C1 counts that element's sites, in the structure's order.", "Our list of phases has no other structure of this formula, so none was compared.", "In a crystal of molecules, the gap in r²SCAN+rVV10 was typically 35 to 45% narrower than by G₀W₀ in our tests."], "structure": {"cell": {"a": 6.197, "b": 7.991, "c": 8.552, "alpha": 97.97, "beta": 107.63, "gamma": 104.06}, "sites": [["C", "2i", 0.0346, 0.33, 0.3277], ["C", "2i", 0.0832, 0.676, 0.8442], ["C", "2i", 0.0976, 0.7552, 0.5768], ["C", "2i", 0.3218, 0.7604, 0.9131], ["C", "2i", 0.344, 0.8413, 0.6519], ["C", "2i", 0.4516, 0.8411, 0.8172], ["H", "2i", 0.017, 0.3841, 0.0835], ["H", "2i", 0.3586, 0.0968, 0.1227], ["H", "2i", 0.416, 0.7672, 0.044], ["H", "2i", 0.444, 0.9029, 0.5803], ["B", "2i", 0.0375, 0.8121, 0.2726], ["N", "2i", 0.0381, 0.26, 0.5818], ["N", "2i", 0.2649, 0.4099, 0.4111], ["Se", "2i", 0.3439, 0.3828, 0.6207], ["F", "2i", 0.1335, 0.9945, 0.325], ["F", "2i", 0.1702, 0.2389, 0.8672], ["F", "2i", 0.2042, 0.7351, 0.2445]], "relaxed_in": "r²SCAN+rVV10", "before_relaxation": {"source": "a measured one from the Crystallography Open Database", "space_group": "P-1", "cell": {"a": 6.243, "b": 8.22, "c": 8.683, "alpha": 98.54, "beta": 107.45, "gamma": 103.74}, "sites": [["C", "2i", 0.0331, 0.3292, 0.3295], ["C", "2i", 0.0858, 0.677, 0.8411], ["C", "2i", 0.0976, 0.754, 0.5766], ["C", "2i", 0.32, 0.7593, 0.9087], ["C", "2i", 0.3433, 0.8386, 0.6519], ["C", "2i", 0.449, 0.8391, 0.814], ["H", "2i", 0, 0.373, 0.098], ["H", "2i", 0.387, 0.107, 0.133], ["H", "2i", 0.4, 0.765, 0.024], ["H", "2i", 0.428, 0.891, 0.589], ["B", "2i", 0.038, 0.8108, 0.2747], ["N", "2i", 0.0364, 0.2611, 0.58], ["N", "2i", 0.2615, 0.4084, 0.4118], ["Se", "2i", 0.3387, 0.3821, 0.6188], ["F", "2i", 0.1299, 0.9872, 0.3286], ["F", "2i", 0.168, 0.24, 0.8611], ["F", "2i", 0.2032, 0.7367, 0.2466]]}}, "values": {"formation_energy_eV_per_atom": -0.656, "energy_above_hull_meV_per_atom": 264, "cohesive_energy_eV_per_atom": 5.18, "band_gap_eV": 2.05, "gap_is_direct": false, "least_direct_gap_eV": 2.15, "density_g_per_cm3": 2.19, "volume_Å3_per_atom": 11.21, "magnetic_order": "none", "covalent_groups_of_non_metals_per_formula_unit": {"C6H4BF3N2Se": 1}, "dimensions_of_bonding": 0, "is_polar": false, "nearest_neighbours_Å": {"C–H": 1.08, "C–N": 1.33, "B–F": 1.38, "N–Se": 1.77}, "neighbours": {"C1 and C3": "1 N at 1.33 Å and 2 C at 1.41 to 1.45 Å", "C2, C4, C5 and C6": "1 H at 1.08 Å and 2 C at 1.37 to 1.42 Å (C–C–C 118 to 122°)", "H1, H2, H3 and H4": "1 C at 1.08 Å", "B": "3 F (1 at 1.38 and 2 at 1.39 Å) and 1 N at 1.59 Å", "N1": "1 C at 1.33 Å, 1 B at 1.59 Å (C–N–B 129°) and 1 Se at 1.81 Å", "N2": "1 C at 1.33 Å and 1 Se at 1.77 Å (C–N–Se 110°)", "Se": "2 N at 1.77 and 1.81 Å (90° apart)", "F1, F2 and F3": "1 B at 1.38 to 1.39 Å"}, "lowest_mixture_of_other_formulas": [{"formula": "BNH3F3", "space_group": "Pbca", "share_of_atoms": 0.418, "formation_energy_eV_per_atom": -1.88, "structure_is_from": "the Materials Project"}, {"formula": "C", "share_of_atoms": 0.353}, {"formula": "NH4F", "space_group": "P-43m", "share_of_atoms": 0.118, "formation_energy_eV_per_atom": -0.962, "structure_is_from": "our own calculations"}, {"formula": "Se", "share_of_atoms": 0.059}, {"formula": "N2", "space_group": "P4_2/mnm", "share_of_atoms": 0.039, "formation_energy_eV_per_atom": -0.047, "structure_is_from": "the Materials Project"}, {"formula": "BN", "space_group": "P6_3/mmc", "share_of_atoms": 0.013, "formation_energy_eV_per_atom": -1.409, "structure_is_from": "the Materials Project"}], "energy_above_that_mixture_meV_per_atom": 264}, "measured": ["Measured at 296 K: a = 6.243 Å, b = 8.220 Å, c = 8.683 Å, α = 98.54°, β = 107.45° and γ = 103.74° (Lee et al., New Journal of Chemistry, 2018; COD 7057460). The relaxed volume is 5.0% smaller. In the measured cell, the relaxed fractional coordinates put every atom but H within 0.08 Å of its measured place, and every H within 0.21 Å. A measured place of H is often rough, above all where it was found with X-rays, which hardly see H and put it too near the atom that it is bonded to.", "Measured: volume 11.80 Å³/atom (296 K, diffraction)."], "notes_on_the_results": {"notes": ["DFT reaches this structure both by itself and after a learned potential has taken the relaxation's first steps. No distortion of lower symmetry was looked for, except any that an order of spins or orbitals brings, so the crystal may be unstable against one.", "The strongest bonds, judged by their lengths, form separate C₆H₄BN₂SeF₃ groups, and the shortest contact between those is H–H at 2.33 Å. Between atoms other than H it is N–Se at 2.70 Å.", "The formation energy is relative to graphite, H₂ molecules, α-rhombohedral B, N₂ molecules, trigonal Se and F₂ molecules.", "The NH₄F in the mixture lies 11 meV per atom below a measured form, which is in space group P6_3mc (COD 2107259).", "The relaxed crystal is itself among the listed phases, and the Materials Project or the COD lists a sample in its space group.", "No moments survive from a start with parallel spins.", "The band gap is indirect, from the zone-boundary point k = (0, 0.5, 0) to the zone-boundary point k = (−0.5, 0.5, 0.5). The least direct gap lies at the zone-boundary point k = (−0.5, 0.5, 0.5). Here k is in the reciprocal axes of the conventional cell."]}, "run_times": {"relaxation_and_ground_state": ["The learned potential PET-MAD, first guess at the structure, which DFT may not use (34 atoms): 26 s on 4 vCPUs (AMD EPYC).", "r²SCAN+rVV10 single point, 2 runs (34 atoms, 24 k-points, spin-polarised): 8 to 10 s each on 16 vCPUs (AMD EPYC).", "r²SCAN+rVV10 relaxation, 4 runs (34 atoms): from 12 s (18 k-points, 5 steps) to 24 s (24 k-points, 13 steps) on 16 vCPUs (AMD EPYC), summing to 75 s.", "r²SCAN+rVV10 single point with band energies, 2 runs (34 atoms, 36 k-points): 9 s (bands at 30 k-points) and 17 s (bands at 118 k-points) on 16 vCPUs (AMD EPYC).", "Together these used 33 vCPU-minutes."]}}